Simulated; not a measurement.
{"formula": "SrPdSn", "space_group": "P2_1/c", "property": "orbital make-up of the electronic states", "method": {"name": "r²SCAN, with Löwdin's projections of the states", "program": "our DFT code", "known_error": "In our tests on 61 crystals, our DFT code and VASP agreed within 0.05 eV on a centre and 1 point on a share nine times in ten, but another choice of orbitals often changes a share by 10 to 60% of itself, and typically moves a centre by 0.1 eV, or by 0.3 for an early metal's d and 0.7 for a metal's p."}, "notes": ["Our DFT code projects the states on free atoms' orbitals, made orthogonal by Löwdin's method, and our own script averages over energy, so counts and shares are approximate.", "A shell's centre is the mean energy of the middle 80% of its filled states, over all its element's atoms, and its marks are the means around their 10% and 90% points. Its count includes its share of the bonds, so a formally empty shell has one too.", "Energies are from the Fermi level, and states are counted down to −12 eV, or −17 for Sn 5s and Sn 5p. A shell may have gaps between its marks, so its centre is a mean and needn't be a level. Weight in a distant band can pull a mark far out, and the centre too.", "Densities of states are of both spins, and are converged to about 5%, except beside narrow peaks and in dips. Those at the Fermi level are averaged over about 0.1 eV, so beside a steep edge they take in its tail.", "The rest of the states lies in shells that aren't named, such as most elements' outer s, or in no orbital, as between the atoms. Most metals' empty p shells aren't projected on, so their neighbours' counts and shares take in part of that weight.", "The empty d shell of Sr is projected on for the shares, and not for the counts.", "The d shell of Sr is wide enough to take in part of the neighbours' states, so its weight at the Fermi level can be too high.", "These states are calculated without spin–orbit coupling, which would split Sn 5p."], "values": {"filled_shells": {"Pd 4d": {"electrons_per_atom": 9.5, "centre_eV": -3.19, "lower_mark_eV": -4.2, "upper_mark_eV": -2.2}, "Sn 5s": {"electrons_per_atom": 1.6, "centre_eV": -7.48, "lower_mark_eV": -8.6, "upper_mark_eV": -2.8}, "Sn 5p": {"electrons_per_atom": 3.3, "centre_eV": -2.34, "lower_mark_eV": -4.3, "upper_mark_eV": -0.6}}, "states_at_the_fermi_level_per_eV_per_atom": 0.25, "mean_states_per_eV_per_atom_in_ranges_from_the_fermi_level": {"−1.5 to 0 eV": 0.47, "−0.3 to 0 eV": 0.25, "0 to 0.3 eV": 0.34, "0 to 1.5 eV": 0.45}, "shares_at_the_fermi_level_percent": {"Sn 5p": 41, "Sr 4d": 26, "Pd 4d": 17, "Sn 5s": 4, "the rest": 12}, "states_at_the_fermi_level_per_eV_per_atom_of_its_element": {"Sr 4d": 0.2, "Pd 4d": 0.13, "Sn 5s": 0.029, "Sn 5p": 0.31}}, "structure": {"cell": {"a": 6.683, "b": 6.796, "c": 8.372, "beta": 122.47}, "sites": [["Sr", "4e", 0.2135, 0.1399, 0.4146], ["Pd", "4e", 0.3718, 0.5948, 0.3188], ["Sn", "4e", 0.2436, 0.6265, 0.5669]], "relaxed_in": "r²SCAN", "starting_structure": "a calculated one from the Alexandria database"}, "ground_state": {"method": "r²SCAN", "program": "our DFT code", "energy_above_hull_meV_per_atom": 0, "magnetic_order": "none"}, "notes_on_the_results": {"notes": ["Within 1.5 eV of the Fermi level the density of states, per eV and atom and averaged over about 0.1 eV, is highest (0.70) at −1.25 eV. It stays above half of that from −2.08 to −0.33 eV, which reaches beyond those 1.5 eV. Within 1.5 eV of the Fermi level it is lowest (0.24) at −0.10 eV."]}, "run_times": {"this_property": ["Our DFT code, r²SCAN single point with density of states, 2 runs (12 atoms, 180 k-points, 1,100-point k-mesh for the density of states): 65 to 72 s each on 16 vCPUs (AMD EPYC).", "Of these, the runs added for the analysis of the shells (methods run: r²SCAN) used 17 vCPU-minutes.", "Of these, the runs added for the analysis of the Fermi level (methods run: r²SCAN) used 19 vCPU-minutes.", "A calculation may also rest on runs that weren't added for it."]}}